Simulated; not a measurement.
{"property": "core-level binding energies and their shifts (XPS)", "surface": "amorphous SiO₂ with 4.1 OH per nm²", "species": "What this step leaves on the surface.", "step": "Co-reactant's ligand exchange, on amorphous SiO₂ with 4.1 OH per nm²: first SiMe(OMe)₃ binds at O–H and loses OMe as MeOH; and in this step H₂O replaces the grafted group's OMe with OH, releasing MeOH", "equation": "O–SiMe(OMe)₂* + H₂O → O–SiMe(OH)(OMe)* + MeOH", "notation": "A star marks what is bound to the surface. The atoms before a grafted atom count the surface's hydrogens that its ligands have taken, and it may be bonded to more. Me is methyl and OMe is methoxo.", "molecules": ["SiMe(OMe)₃, trimethoxy(methyl)silane", "H₂O, water", "MeOH, methanol"], "structure_from": "r²SCAN+rVV10 in our DFT code relaxed it, after a search with a learned potential. In that functional the step's energy is -0.08 eV, where a negative one is downhill. That doesn't show that the step occurs, and the product may have lower forms.", "series": ["Core levels after a step on several surfaces: first SiMe(OMe)₃ binds at X–H and loses OMe as MeOH; and in this step H₂O replaces the grafted group's OMe with OH, releasing MeOH, changing the surface", "Core levels after a step on amorphous SiO₂ with 4.1 OH per nm²: first SiMeL₃ binds at O–H and loses L as HL; and in this step H₂O replaces the grafted group's L with OH, releasing HL, changing the ligand L", "Core levels after a step on amorphous SiO₂ with 4.1 OH per nm²: first a precursor of Si binds at O–H and loses OMe as MeOH; and in this step H₂O replaces the grafted group's OMe with OH, releasing MeOH, changing the rest of the precursor"], "slab": "The slab was cut from a glass that the learned potential PET-MAD-S 1.6 quenched from the melt, and that r²SCAN+rVV10 relaxed to zero stress. Its lower part is held, and the cut bonds there are capped with H or OH. That potential chose which silanols to condense, and annealed the top, and r²SCAN+rVV10 then chose among several forms. Here its cell has 62 O, 30 Si, 18 H and 2 C in all, on 1.45 nm², which makes 0.69 of the added species per nm². This is one patch of 1.5 nm² of one glass, whose sites differ from each other and from other patches'. It has strained small rings, and hollows about 5 Å deep. The clean face is metastable, as a rearranged form of a slab of 101 atoms lies about 1.6 eV lower in r²SCAN+rVV10.", "definition": "A binding energy is the energy that takes one electron out of that atom's core shell, with the other electrons relaxed and the nuclei held, as in the main line of an X-ray photoelectron spectrum (XPS). It counts from the clean face's vacuum level, with the substrate's own lines held where they are on the clean face, as spectra are aligned in practice. A measured spectrum counts from the sample's Fermi level, and so lies several eV lower, so it's the distances between the lines here, the substrate's included, that compare with one. A shift is this line less the other, so that a positive one is a higher binding energy. Its initial-state part is the change in the depth of the shell's Kohn–Sham level without a hole, and its final-state part is the rest, which is negative where the hole is better screened. Satellites, multiplets and vibrations are left out.", "method": "Plane-wave PAW DFT in VASP 6.6.1, in r²SCAN, HSE06 and PBEsol, all on that one structure, with a cutoff of 450 eV, real-space projectors, Gaussian smearing of 0.05 eV, the Γ point, and the Coulomb kernel cut off across the vacuum. The PAW files are O, Si_GW, H and C. Each energy is the difference of two self-consistent total energies, with and without the hole (ΔSCF). The hole is spherical and has no spin, and the rest of the core is frozen. The runs have no spin. The electron leaves the slab. Our own classical correction turns the thin slab, with a hole in every cell, into a thick solid with one hole. It treats the hole as a charge in a layered dielectric (after Komsa and Pasquarello, Phys. Rev. Lett. 110, 095505, 2013), whose permittivity is the slab's own answer to a field in r²SCAN. With a hole the bands' fillings are held, with few or no empty bands, so VASP's warnings of too few bands and of their order are expected. The energy is minimised until a step gains under 3 meV, or for at most 16 steps (twice, if those still gain over 30), in PBEsol from the ground state's orbitals, and then in each other functional from the last one's. That aims at the state which grows out of the ground state, though where the hole pulls an empty level down, electrons can drift into it. Charges are Bader's, from critic2, and count the hole's own. They're only a rough guide to a shift, since a hole makes its atom's basin swell, and the border between two atoms of one element moves easily. So a species' gain of Bader electrons overstates what the hole draws from the slab, most of all where its atom is bonded to the surface. A bond here is a distance within about 0.4 Å of the sum of two covalent radii. For H that is 0.3 Å, so a line's fragment may be named without an H that bridges to the surface.", "scale": "The calculation gives only differences, so each functional is made to match one measured line of each element, which no shift depends on: Si 2p3/2 at 107.1 eV in SiH4 gas (our estimate from the 107.3 eV that Ozaki et al., 2016 give for Si 2p, which we take for the doublet's centre); O 1s at 539.9 eV in H2O gas (as given by Ozaki et al., 2016); C 1s at 290.84 eV in CH4 gas (as given by Wang and Chong, 2025).", "known_errors": "Our lab check was on OH, water and small molecules on oxides, half of them on TiO₂. r²SCAN missed 14 measured shifts between two lines of one element in one sample by 0.30 eV on average, or 11% of their mean size (HSE06 by 0.31 eV and PBEsol by 0.29 eV), and by 1.1 at most, and had the right sign in 14 of the 14 of 0.2 eV or more. It missed 4 distances between lines of unlike elements by 0.34 eV on average, or 0.16% (HSE06 by 0.26 eV and PBEsol by 0.53 eV), and by 0.5 at most. That met our own marks. It had no case like this one, with such a species on this sort of substrate, so these values' errors may be larger. On the molecules by which we chose the PAW files, r²SCAN's shifts differed on average from those of all-electron PySCF, whose whole core relaxes, by 0.18 eV for Si (7%; 6 molecules; 0.11 eV in the final-state part alone), 0.03 eV for O (2%; 8 molecules; 0.05 eV in the final-state part alone) and 0.05 eV for C (1%; 10 molecules; 0.03 eV in the final-state part alone). In tests on a few insulators and semiconductors, a line moved by 0.03 eV on average and 0.16 at most with the holes twice as far apart, at the same coverage (21 holes, in PBEsol); by 0.03 eV on average and 0.10 at most with a thicker slab (9 holes, in PBEsol); by 0.01 eV on average and 0.08 at most with a finer k-mesh (15 holes, in PBEsol); by 0.03 eV on average and 0.13 at most with a cutoff of 600 eV and exact projectors (9 holes, in r²SCAN). Between our thin slabs of one compound, the distance of the substrate's own lines from each other varies by up to about 0.4 eV (0.7 in SrTiO₃). No shift of a surface species from a free molecule was checked against measurements, and such a one also has the error of the face's vacuum level. The lines are for this coverage, and include the field of the species in the other cells. In three PBEsol tests outside metals, a quarter of the coverage moved a line by 0.14 to 0.37 eV, or 14 to 27% of the species' change to the vacuum level. A line also depends on its structure: bonds 0.02 Å shorter moved one molecule's Hf 4f by 0.22 eV.", "substrate": {"about": "Its own lines are of a hole on one atom near the clean slab's middle, which is only 5 Å under its outermost atoms, moved by their initial-state shifts to the mean of that element's atoms there.", "binding_energy_eV": {"Si 2p3/2": {"r²SCAN": 108.86, "HSE06": 108.91, "PBEsol": 108.59}, "O 1s": {"r²SCAN": 538.2, "HSE06": 538.17, "PBEsol": 538.16}}, "standard_deviation_of_those_atoms'_levels_in_r²SCAN_eV": {"Si": 0.18, "O": 0.16}, "electronic_permittivity_in_the_slab's_middle_in_r²SCAN": 2.3, "change_of_the_vacuum_level_from_the_clean_face's_in_r²SCAN_eV": 0.03}, "lines": [{"line": "Si 2p3/2", "atom": "Si1", "which_is": "Si in C2H7O2Si, bonded to 2 O and C, and to O of the surface", "atoms_like_it_with_itself": 1, "bond_lengths_ang": {"O": [1.62, 1.66], "C": [1.84], "surface O": [1.64]}, "height_over_the_clean_face's_outermost_heavy_atom_ang": 0.7, "binding_energy_eV": {"r²SCAN": 107.83, "HSE06": 107.87, "PBEsol": 107.67}, "shifts": [{"from": "the substrate's own line", "eV": {"r²SCAN": -1.03, "HSE06": -1.04, "PBEsol": -0.92}, "initial-state_part_in_r²SCAN_eV": -1.22, "final-state_part_in_r²SCAN_eV": 0.19}, {"from": "free SiMe(OMe)3's Si bonded to 3 O and C", "eV": {"r²SCAN": 0.52, "HSE06": 0.53, "PBEsol": 0.46}, "initial-state_part_in_r²SCAN_eV": 1.05, "final-state_part_in_r²SCAN_eV": -0.53}], "in_r²SCAN": {"species'_gain_of_bader_electrons_with_the_hole": 0.22, "correction_for_the_hole's_images_already_included_eV": 2.45}}, {"line": "O 1s", "atom": "O2", "which_is": "O in C2H7O2Si, bonded to C and Si", "atoms_like_it_with_itself": 1, "bond_lengths_ang": {"C": [1.43], "Si": [1.66]}, "hydrogen_bonds": ["accepted from O, 1.67 Å from the H"], "height_over_the_clean_face's_outermost_heavy_atom_ang": 0.1, "binding_energy_eV": {"r²SCAN": 538.24, "HSE06": 538.22, "PBEsol": 538.31}, "shifts": [{"from": "the substrate's own line", "eV": {"r²SCAN": 0.04, "HSE06": 0.05, "PBEsol": 0.15}, "initial-state_part_in_r²SCAN_eV": -0.1, "final-state_part_in_r²SCAN_eV": 0.14}, {"from": "free SiMe(OMe)3's O bonded to C and Si", "eV": {"r²SCAN": 0.38, "HSE06": 0.39, "PBEsol": 0.34}, "initial-state_part_in_r²SCAN_eV": 1.14, "final-state_part_in_r²SCAN_eV": -0.76}], "in_r²SCAN": {"species'_gain_of_bader_electrons_with_the_hole": 0.11, "correction_for_the_hole's_images_already_included_eV": 2.38}}, {"line": "C 1s", "atom": "C3", "which_is": "C in C2H7O2Si, bonded to 3 H and O", "atoms_like_it_with_itself": 1, "bond_lengths_ang": {"H": [1.09, 1.09, 1.09], "O": [1.43]}, "height_over_the_clean_face's_outermost_heavy_atom_ang": -0.4, "binding_energy_eV": {"r²SCAN": 292.27, "HSE06": 292.3, "PBEsol": 292.16}, "shifts": [{"from": "free SiMe(OMe)3's C bonded to 3 H and O", "eV": {"r²SCAN": 0.04, "HSE06": 0.05, "PBEsol": -0.01}, "initial-state_part_in_r²SCAN_eV": 0.75, "final-state_part_in_r²SCAN_eV": -0.71}], "in_r²SCAN": {"species'_gain_of_bader_electrons_with_the_hole": 0.06, "correction_for_the_hole's_images_already_included_eV": 2.35}}, {"line": "O 1s", "atom": "O4", "which_is": "O in C2H7O2Si, bonded to H and Si", "atoms_like_it_with_itself": 1, "bond_lengths_ang": {"H": [0.97], "Si": [1.62]}, "hydrogen_bonds": ["donated to O, 1.89 Å from the H"], "height_over_the_clean_face's_outermost_heavy_atom_ang": 1.1, "binding_energy_eV": {"r²SCAN": 537.93, "HSE06": 537.9, "PBEsol": 537.89}, "shifts": [{"from": "the substrate's own line", "eV": {"r²SCAN": -0.27, "HSE06": -0.27, "PBEsol": -0.27}, "initial-state_part_in_r²SCAN_eV": -0.76, "final-state_part_in_r²SCAN_eV": 0.49}, {"from": "free H2O's O bonded to 2 H", "eV": {"r²SCAN": -1.97, "HSE06": -2.0, "PBEsol": -2.01}, "initial-state_part_in_r²SCAN_eV": 0.09, "final-state_part_in_r²SCAN_eV": -2.06}], "in_r²SCAN": {"species'_gain_of_bader_electrons_with_the_hole": 0.12, "correction_for_the_hole's_images_already_included_eV": 2.45}}, {"line": "C 1s", "atom": "C5", "which_is": "C in C2H7O2Si, bonded to 3 H and Si", "atoms_like_it_with_itself": 1, "bond_lengths_ang": {"H": [1.09, 1.09, 1.09], "Si": [1.84]}, "height_over_the_clean_face's_outermost_heavy_atom_ang": 2.2, "binding_energy_eV": {"r²SCAN": 290.09, "HSE06": 290.13, "PBEsol": 290.12}, "shifts": [{"from": "free SiMe(OMe)3's C bonded to 3 H and Si", "eV": {"r²SCAN": 0.03, "HSE06": 0.05, "PBEsol": 0.0}, "initial-state_part_in_r²SCAN_eV": 0.5, "final-state_part_in_r²SCAN_eV": -0.47}], "in_r²SCAN": {"species'_gain_of_bader_electrons_with_the_hole": 0.08, "correction_for_the_hole's_images_already_included_eV": 2.59}}, {"line": "O 1s", "atom": "O6", "which_is": "surface O bonded to Si, and to Si of the species", "atoms_like_it_with_itself": 1, "bond_lengths_ang": {"Si": [1.61], "species Si": [1.64]}, "height_over_the_clean_face's_outermost_heavy_atom_ang": -0.4, "binding_energy_eV": {"r²SCAN": 537.95, "HSE06": 537.93, "PBEsol": 537.94}, "shifts": [{"from": "the substrate's own line", "eV": {"r²SCAN": -0.25, "HSE06": -0.24, "PBEsol": -0.22}, "initial-state_part_in_r²SCAN_eV": -0.33, "final-state_part_in_r²SCAN_eV": 0.08}], "in_r²SCAN": {"correction_for_the_hole's_images_already_included_eV": 2.33}}], "agreement_of_the_functionals": {"shifts_whose_sign_they_agree_on": 6, "shifts_whose_sign_they_disagree_on": 0, "other_shifts_within_0.1_eV_of_zero_in_one_or_more": 3, "their_mean_span": "0.06 eV, or 12% of the shifts' mean size"}, "clean_face's_top_atoms'_binding_energies_in_r²SCAN_eV": ["O bonded to H and Si, 0.0 Å deep: 537.80", "O bonded to H and Si, 0.4 Å deep: 538.92", "Si bonded to 4 O, 1.7 Å deep: 108.88", "O bonded to 2 Si, 2.8 Å deep: 538.15"], "structure": {"about": "In Å, with z along the outward normal. The atoms with lines are numbered, and the rest of the species and the slab's nearest atoms follow.", "cell_ang": [[12.048, 0.0, 0.0], [-0.184, 12.041, 0.0], [0.0, 0.0, 24.0]], "atoms": ["Si1 0.00 0.00 0.00", "O2 0.99 1.14 -0.68", "C3 2.32 0.84 -1.10", "O4 -1.34 0.84 0.32", "C5 0.78 -0.76 1.48", "O6 -0.25 -1.18 -1.11", "H 1.00 0.00 2.23", "H 0.11 -1.50 1.92", "H 1.71 -1.27 1.22", "H 2.32 0.00 -1.81", "H 2.95 0.58 -0.25", "H 2.73 1.71 -1.60", "H -2.24 0.58 0.08", "Si -1.12 -1.35 -2.46", "H 0.26 2.62 -0.94", "O -3.93 0.75 -0.75", "H -3.77 1.71 -0.92", "H -2.13 2.98 -0.96", "O -0.84 -2.86 -3.04", "O -0.70 -0.20 -3.51", "O -0.34 3.39 -1.03", "O -2.69 -1.13 -2.15", "O 2.32 2.58 -4.26", "O 2.57 -0.08 -4.69", "Si -4.01 -0.17 -2.07", "O -3.04 3.12 -1.29", "O 3.56 -2.41 -3.64", "Si 2.63 -1.71 -4.77"]}, "run_times": ["the ground state of a slab in VASP, in PBEsol and then r²SCAN and then HSE06, with its answer to a field (112 atoms): 830 s on 16 vCPUs (Intel Xeon).", "a core hole of a slab in VASP, in PBEsol and then r²SCAN and then HSE06, 6 runs (112 atoms): 404 to 694 s each on 16 vCPUs (AMD EPYC, Intel Xeon)."]}